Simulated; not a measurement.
{"property": "core-level binding energies and their shifts (XPS)", "surface": "α-cristobalite SiO₂(101) with 4.9 single silanols per nm²", "species": "What this step leaves on the surface.", "step": "Co-reactant's ligand exchange, on α-cristobalite SiO₂(101) with 4.9 single silanols per nm²: first Hf(OiPr)₄ monomer binds at O–H and loses OiPr as iPrOH; and in this step H₂O replaces the grafted group's OiPr with OH, releasing iPrOH", "equation": "O–Hf(OiPr)₃* + H₂O → O–Hf(OH)(OiPr)₂* + iPrOH", "notation": "A star marks what is bound to the surface. The atoms before a grafted atom count the surface's hydrogens that its ligands have taken, and it may be bonded to more. OiPr is isopropoxo.", "molecules": ["Hf(OiPr)₄, tetraisopropoxohafnium", "H₂O, water", "iPrOH, isopropanol"], "structure_from": "r²SCAN+rVV10 in our DFT code relaxed it, after a search with a learned potential. In that functional the step's energy is +0.17 eV, where a negative one is downhill. That doesn't show that the step occurs, and the product may have lower forms.", "series": ["Core levels after a step on α-cristobalite SiO₂(101) with 4.9 single silanols per nm²: first M(OiPr)₄ binds at O–H and loses OiPr as iPrOH; and in this step H₂O replaces the grafted group's OiPr with OH, releasing iPrOH, changing the central atom M", "Core levels after a step on α-cristobalite SiO₂(101) with 4.9 single silanols per nm²: first HfL₄ binds at O–H and loses L as HL; and in this step H₂O replaces the grafted group's L with OH, releasing HL, changing the ligand L"], "slab": "The slab was cut from the bulk crystal, with two sheets of tetrahedra. Its lowest layers are held at the bulk's places, and their cut bonds are capped with H. Its top was annealed with the learned potential PET-MAD-S 1.6, and r²SCAN+rVV10 then chose among several forms. Here its cell has 67 O, 32 Si, 30 H, Hf and 6 C in all, on 1.63 nm², which makes 0.61 of the added species per nm².", "definition": "A binding energy is the energy that takes one electron out of that atom's core shell, with the other electrons relaxed and the nuclei held, as in the main line of an X-ray photoelectron spectrum (XPS). It counts from the clean face's vacuum level, with the substrate's own lines held where they are on the clean face, as spectra are aligned in practice. A measured spectrum counts from the sample's Fermi level, and so lies several eV lower, so it's the distances between the lines here, the substrate's included, that compare with one. A shift is this line less the other, so that a positive one is a higher binding energy. Its initial-state part is the change in the depth of the shell's Kohn–Sham level without a hole, and its final-state part is the rest, which is negative where the hole is better screened. Satellites, multiplets and vibrations are left out.", "method": "Plane-wave PAW DFT in VASP 6.6.1, in r²SCAN, HSE06 and PBEsol, all on that one structure, with a cutoff of 450 eV, real-space projectors, Gaussian smearing of 0.05 eV, the Γ point, and the Coulomb kernel cut off across the vacuum. The PAW files are O, Si_GW, H, Hf_sv_GW and C. Each energy is the difference of two self-consistent total energies, with and without the hole (ΔSCF). The hole is spherical and has no spin, and the rest of the core is frozen. The runs have no spin. The electron leaves the slab. Our own classical correction turns the thin slab, with a hole in every cell, into a thick solid with one hole. It treats the hole as a charge in a layered dielectric (after Komsa and Pasquarello, Phys. Rev. Lett. 110, 095505, 2013), whose permittivity is the slab's own answer to a field in r²SCAN. With a hole the bands' fillings are held, with few or no empty bands, so VASP's warnings of too few bands and of their order are expected. The energy is minimised until a step gains under 3 meV, or for at most 16 steps (twice, if those still gain over 30), in PBEsol from the ground state's orbitals, and then in each other functional from the last one's. That aims at the state which grows out of the ground state, though where the hole pulls an empty level down, electrons can drift into it. Charges are Bader's, from critic2, and count the hole's own. They're only a rough guide to a shift, since a hole makes its atom's basin swell, and the border between two atoms of one element moves easily. So a species' gain of Bader electrons overstates what the hole draws from the slab, most of all where its atom is bonded to the surface. A bond here is a distance within about 0.4 Å of the sum of two covalent radii.", "scale": "The calculation gives only differences, so each functional is made to match one measured line of each element, which no shift depends on: Hf 4f7/2 at 14.2 eV from the Fermi level in hafnium (as given by the X-Ray Data Booklet), with HSE06 made to match r²SCAN on HfCl4 gas instead; O 1s at 539.9 eV in H2O gas (as given by Ozaki et al., 2016); C 1s at 290.84 eV in CH4 gas (as given by Wang and Chong, 2025); Si 2p3/2 at 107.1 eV in SiH4 gas (our estimate from the 107.3 eV that Ozaki et al., 2016 give for Si 2p, which we take for the doublet's centre). ", "known_errors": "Our lab check was on OH, water and small molecules on oxides, half of them on TiO₂. r²SCAN missed 14 measured shifts between two lines of one element in one sample by 0.30 eV on average, or 11% of their mean size (HSE06 by 0.31 eV and PBEsol by 0.29 eV), and by 1.1 at most, and had the right sign in 14 of the 14 of 0.2 eV or more. It missed 4 distances between lines of unlike elements by 0.34 eV on average, or 0.16% (HSE06 by 0.26 eV and PBEsol by 0.53 eV), and by 0.5 at most. That met our own marks. It had no case like this one, with such a species on this sort of substrate, so these values' errors may be larger. A transition metal's own line in a compound is less sure: r²SCAN missed 6 measured shifts of Ti, Cr, Fe and Co between gases by 0.45 eV on average, or 18% (HSE06 by 0.30 eV). The scale of Hf is set in a metallic crystal, and carries over to other materials less well. On such scales r²SCAN's binding energies of gases were off from measurements by -0.1 to +0.1 eV for Sn, -1.2 to -0.3 eV for Ti, -1.1 to -0.3 eV for Cr, +0.3 to +0.4 eV for Fe and +0.2 to +0.9 eV for Co (at most 0.3%), and no other element was tested. A distance between such a line and another element's has that error too, and shifts between like compounds should be surer. On the molecules by which we chose the PAW files, r²SCAN's shifts differed on average from those of all-electron PySCF, whose whole core relaxes, by 0.04 eV for Hf (2%; 3 molecules; 0.25 eV in the final-state part alone), 0.03 eV for O (2%; 8 molecules; 0.05 eV in the final-state part alone), 0.05 eV for C (1%; 10 molecules; 0.03 eV in the final-state part alone) and 0.18 eV for Si (7%; 6 molecules; 0.11 eV in the final-state part alone). In tests on a few insulators and semiconductors, a line moved by 0.03 eV on average and 0.16 at most with the holes twice as far apart, at the same coverage (21 holes, in PBEsol); by 0.03 eV on average and 0.10 at most with a thicker slab (9 holes, in PBEsol); by 0.01 eV on average and 0.08 at most with a finer k-mesh (15 holes, in PBEsol); by 0.03 eV on average and 0.13 at most with a cutoff of 600 eV and exact projectors (9 holes, in r²SCAN). Between our thin slabs of one compound, the distance of the substrate's own lines from each other varies by up to about 0.4 eV (0.7 in SrTiO₃). No shift of a surface species from a free molecule was checked against measurements, and such a one also has the error of the face's vacuum level. The lines are for this coverage, and include the field of the species in the other cells. In three PBEsol tests outside metals, a quarter of the coverage moved a line by 0.14 to 0.37 eV, or 14 to 27% of the species' change to the vacuum level. A line also depends on its structure: bonds 0.02 Å shorter moved one molecule's Hf 4f by 0.22 eV.", "substrate": {"about": "Its own lines are of a hole on one atom near the clean slab's middle, which is only 4 Å under its outermost atoms, moved by their initial-state shifts to the mean of that element's atoms there.", "binding_energy_eV": {"Si 2p3/2": {"r²SCAN": 108.64, "HSE06": 108.69, "PBEsol": 108.4}, "O 1s": {"r²SCAN": 537.97, "HSE06": 537.95, "PBEsol": 537.94}}, "electronic_permittivity_in_the_slab's_middle_in_r²SCAN": 2.2, "change_of_the_vacuum_level_from_the_clean_face's_in_r²SCAN_eV": -0.61}, "lines": [{"line": "Hf 4f7/2", "atom": "Hf1", "which_is": "Hf in C6H15HfO3, bonded to 3 O, and to 2 O of the surface", "atoms_like_it_with_itself": 1, "bond_lengths_ang": {"O": [1.91, 1.97, 2.03], "surface O": [1.94, 2.41]}, "height_over_the_clean_face's_outermost_heavy_atom_ang": 1.2, "binding_energy_eV": {"r²SCAN": 22.23, "HSE06": 22.26, "PBEsol": 21.89}, "shifts": [{"from": "free Hf(OiPr)4's Hf bonded to 4 O", "eV": {"r²SCAN": 1.02, "HSE06": 1.04, "PBEsol": 0.99}, "initial-state_part_in_r²SCAN_eV": 1.49, "final-state_part_in_r²SCAN_eV": -0.47}], "in_r²SCAN": {"bader_charge_without_and_with_the_hole_e": [2.59, 2.74], "species'_gain_of_bader_electrons_with_the_hole": 0.28, "correction_for_the_hole's_images_already_included_eV": 2.2}}, {"line": "O 1s", "atom": "O2", "which_is": "O in C6H15HfO3, bonded to H and Hf", "atoms_like_it_with_itself": 1, "bond_lengths_ang": {"H": [0.96], "Hf": [2.03]}, "hydrogen_bonds": ["accepted from O, 1.82 Å from the H"], "height_over_the_clean_face's_outermost_heavy_atom_ang": 1.5, "binding_energy_eV": {"r²SCAN": 537.61, "HSE06": 537.6, "PBEsol": 537.64}, "shifts": [{"from": "the substrate's own line", "eV": {"r²SCAN": -0.36, "HSE06": -0.35, "PBEsol": -0.31}, "initial-state_part_in_r²SCAN_eV": -0.32, "final-state_part_in_r²SCAN_eV": -0.04}, {"from": "free H2O's O bonded to 2 H", "eV": {"r²SCAN": -2.29, "HSE06": -2.3, "PBEsol": -2.26}, "initial-state_part_in_r²SCAN_eV": 0.26, "final-state_part_in_r²SCAN_eV": -2.55}], "in_r²SCAN": {"bader_charge_without_and_with_the_hole_e": [-1.3, -0.84], "species'_gain_of_bader_electrons_with_the_hole": 0.15, "correction_for_the_hole's_images_already_included_eV": 2.21}}, {"line": "C 1s", "atom": "C3", "which_is": "C in C6H15HfO3, bonded to H, O and 2 C", "atoms_like_it_with_itself": 2, "bond_lengths_ang": {"H": [1.1], "O": [1.42], "C": [1.52, 1.52]}, "height_over_the_clean_face's_outermost_heavy_atom_ang": 3.0, "binding_energy_eV": {"r²SCAN": 291.99, "HSE06": 292.05, "PBEsol": 292.01}, "shifts": [{"from": "free Hf(OiPr)4's C bonded to H, O and 2 C", "eV": {"r²SCAN": 0.21, "HSE06": 0.21, "PBEsol": 0.19}, "initial-state_part_in_r²SCAN_eV": 0.68, "final-state_part_in_r²SCAN_eV": -0.47}], "in_r²SCAN": {"bader_charge_without_and_with_the_hole_e": [0.54, -0.53], "species'_gain_of_bader_electrons_with_the_hole": 0.09, "range_of_the_like_atoms'_initial-state_shifts_from_this_one_eV": [0.0, 0.13], "correction_for_the_hole's_images_already_included_eV": 2.33}}, {"line": "O 1s", "atom": "O4", "which_is": "O in C6H15HfO3, bonded to C and Hf", "atoms_like_it_with_itself": 2, "bond_lengths_ang": {"C": [1.42], "Hf": [1.91]}, "height_over_the_clean_face's_outermost_heavy_atom_ang": 2.5, "binding_energy_eV": {"r²SCAN": 536.82, "HSE06": 536.8, "PBEsol": 536.94}, "shifts": [{"from": "the substrate's own line", "eV": {"r²SCAN": -1.16, "HSE06": -1.16, "PBEsol": -1.01}, "initial-state_part_in_r²SCAN_eV": -0.55, "final-state_part_in_r²SCAN_eV": -0.61}, {"from": "free Hf(OiPr)4's O bonded to C and Hf", "eV": {"r²SCAN": 0.41, "HSE06": 0.41, "PBEsol": 0.41}, "initial-state_part_in_r²SCAN_eV": 0.92, "final-state_part_in_r²SCAN_eV": -0.51}], "in_r²SCAN": {"bader_charge_without_and_with_the_hole_e": [-1.21, -0.7], "species'_gain_of_bader_electrons_with_the_hole": 0.14, "range_of_the_like_atoms'_initial-state_shifts_from_this_one_eV": [0.0, 0.12], "correction_for_the_hole's_images_already_included_eV": 2.28}}, {"line": "C 1s", "atom": "C5", "which_is": "C in C6H15HfO3, bonded to 3 H and C", "atoms_like_it_with_itself": 4, "bond_lengths_ang": {"H": [1.09, 1.09, 1.09], "C": [1.52]}, "height_over_the_clean_face's_outermost_heavy_atom_ang": 1.4, "binding_energy_eV": {"r²SCAN": 290.05, "HSE06": 290.06, "PBEsol": 290.02}, "shifts": [{"from": "free Hf(OiPr)4's C bonded to 3 H and C", "eV": {"r²SCAN": -0.12, "HSE06": -0.13, "PBEsol": -0.17}, "initial-state_part_in_r²SCAN_eV": 0.5, "final-state_part_in_r²SCAN_eV": -0.62}], "in_r²SCAN": {"bader_charge_without_and_with_the_hole_e": [0.02, -1.1], "species'_gain_of_bader_electrons_with_the_hole": 0.07, "range_of_the_like_atoms'_initial-state_shifts_from_this_one_eV": [-0.04, 0.47], "correction_for_the_hole's_images_already_included_eV": 2.22}}, {"line": "O 1s", "atom": "O6", "which_is": "surface O bonded to H and Si, and to Hf of the species", "atoms_like_it_with_itself": 1, "bond_lengths_ang": {"H": [0.97], "Si": [1.66], "species Hf": [2.41]}, "height_over_the_clean_face's_outermost_heavy_atom_ang": 0.0, "binding_energy_eV": {"r²SCAN": 539.42, "HSE06": 539.43, "PBEsol": 539.31}, "shifts": [{"from": "the substrate's own line", "eV": {"r²SCAN": 1.44, "HSE06": 1.48, "PBEsol": 1.37}, "initial-state_part_in_r²SCAN_eV": 1.21, "final-state_part_in_r²SCAN_eV": 0.23}], "in_r²SCAN": {"bader_charge_without_and_with_the_hole_e": [-1.46, -0.86], "correction_for_the_hole's_images_already_included_eV": 2.09}}, {"line": "O 1s", "atom": "O7", "which_is": "surface O bonded to Si, and to Hf of the species", "atoms_like_it_with_itself": 1, "bond_lengths_ang": {"Si": [1.6], "species Hf": [1.94]}, "height_over_the_clean_face's_outermost_heavy_atom_ang": -0.4, "binding_energy_eV": {"r²SCAN": 536.97, "HSE06": 536.95, "PBEsol": 536.99}, "shifts": [{"from": "the substrate's own line", "eV": {"r²SCAN": -1.01, "HSE06": -1.0, "PBEsol": -0.95}, "initial-state_part_in_r²SCAN_eV": -0.42, "final-state_part_in_r²SCAN_eV": -0.59}], "in_r²SCAN": {"bader_charge_without_and_with_the_hole_e": [-1.45, -0.83], "correction_for_the_hole's_images_already_included_eV": 2.09}}], "agreement_of_the_functionals": {"shifts_whose_sign_they_agree_on": 9, "shifts_whose_sign_they_disagree_on": 0, "their_mean_span": "0.06 eV, or 7% of the shifts' mean size"}, "clean_face's_top_atoms'_binding_energies_in_r²SCAN_eV": ["O bonded to H and Si, 0.3 Å deep: 538.52", "O bonded to 2 Si, 1.3 Å deep: 538.13", "O bonded to 2 Si, 1.9 Å deep: 538.04", "O bonded to 2 Si, 2.9 Å deep: 537.98"], "structure": {"about": "In Å, with z along the outward normal. The atoms with lines are numbered, and the rest of the species and the slab's nearest atoms follow.", "cell_ang": [[12.857, 0.0, 0.0], [-2.052, 12.692, 0.0], [0.0, 0.0, 23.0]], "atoms": ["Hf1 0.00 0.00 0.00", "O2 1.15 -1.65 0.28", "C3 -2.63 -0.29 1.81", "O4 -1.30 -0.43 1.32", "C5 1.97 3.60 0.22", "O6 2.10 0.26 -1.14", "O7 -1.09 -0.10 -1.60", "C -2.80 1.10 2.39", "C -3.62 -0.59 0.70", "H -2.08 1.29 3.18", "H -3.81 1.22 2.80", "H -2.66 1.85 1.60", "H -2.75 -1.03 2.61", "H -3.44 -1.57 0.27", "H -3.52 0.16 -0.10", "H -4.64 -0.56 1.07", "C 1.64 2.09 2.21", "C 0.97 2.85 1.08", "O 0.21 1.94 0.29", "H 2.36 1.37 1.80", "H 0.90 1.55 2.81", "H 2.19 2.76 2.87", "H 0.25 3.57 1.51", "H 2.47 4.38 0.80", "H 2.72 2.92 -0.17", "H 1.47 4.08 -0.63", "H 0.88 -2.28 0.96", "H 2.63 -0.50 -0.86", "Si -1.37 -0.76 -3.04", "Si 2.44 0.94 -2.62", "H -0.95 2.88 -0.62", "H 1.93 -2.78 -0.92", "O 1.09 1.75 -2.95", "O -0.85 0.31 -4.15", "O -0.04 5.06 -2.49", "O -0.52 -2.13 -3.14", "O 2.66 -0.24 -3.68", "O 3.71 1.91 -2.50", "O -2.91 -1.15 -3.31", "O -1.63 3.42 -1.09", "O 2.55 -3.34 -1.43", "O 2.47 5.21 -3.23", "H -3.92 3.06 -1.15", "O -4.23 1.06 -3.10", "Si -0.09 1.74 -4.07", "O 4.12 6.21 -1.43", "O -5.40 -1.24 -2.48", "Si 1.01 5.85 -3.44", "Si -1.31 4.07 -2.53", "O -4.83 3.09 -1.48", "Si -4.37 -0.50 -3.47"]}, "run_times": ["the ground state of a slab in VASP, in PBEsol and then r²SCAN and then HSE06, with its answer to a field (136 atoms): 2,715 s on 16 vCPUs (AMD EPYC).", "a core hole of a slab in VASP, in PBEsol and then r²SCAN and then HSE06, 7 runs (136 atoms): 835 to 1,528 s each on 16 vCPUs (AMD EPYC)."]}